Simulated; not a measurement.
{"formula": "C18H20N2NiO4", "space_group": "P-1", "property": "orbital make-up of the electronic states", "method": {"name": "r²SCAN+rVV10, with Löwdin's projections of the states", "program": "our DFT code", "known_error": "In our tests on 61 crystals, our DFT code and VASP agreed within 0.05 eV on a centre and 1 point on a share nine times in ten, but another choice of orbitals often changes a share by 10 to 60% of itself, and typically moves a centre by 0.1 eV, or by 0.3 for an early metal's d and 0.7 for a metal's p."}, "notes": ["Our DFT code projects the states on free atoms' orbitals, made orthogonal by Löwdin's method, and our own script averages over energy, so counts and shares are approximate.", "A shell's centre is the mean energy of the middle 80% of its filled states, over all its element's atoms, and its marks are the means around their 10% and 90% points. Its count includes its share of the bonds, so a formally empty shell has one too.", "What a shell has below the lowest energy that is counted, as in the 2s bands of N, O and F, is left out, so its count can be short.", "Energies are from the valence-band top, and states are counted down to −12 eV. A shell may have gaps between its marks, so its centre is a mean and needn't be a level. Weight in a distant band can pull a mark far out, and the centre too.", "The shares of the highest filled and the lowest empty state are means over any states that are degenerate with them. Those within 0.3 eV can differ, since a flatter band nearby can outweigh that state.", "The rest of the states lies in shells that aren't named, such as most elements' outer s, or in no orbital, as between the atoms. Most metals' empty p shells aren't projected on, so their neighbours' counts and shares take in part of that weight."], "caution": "The crystal's structure or ground state is in some doubt; see the notes after the results.", "structure": {"cell": {"a": 6.191, "b": 7.85, "c": 8.48, "alpha": 72.81, "beta": 80.21, "gamma": 85.88}, "sites": [["N", "2i", 0.2089, 0.9093, 0.8563], ["H", "2i", 0.0149, 0.5353, 0.3467], ["H", "2i", 0.0274, 1.0172, 0.7018], ["H", "2i", 0.0684, 0.5642, 0.1298], ["H", "2i", 0.0799, 0.6222, 0.7358], ["H", "2i", 0.2387, 0.3529, 1.0363], ["H", "2i", 0.2842, 0.1836, 0.2592], ["H", "2i", 0.3099, 0.7985, 0.4429], ["H", "2i", 0.3371, 0.367, 0.524], ["H", "2i", 0.458, 0.3558, 0.2512], ["H", "2i", 0.5022, 0.8633, 0.6188], ["Ni", "1a", 0, 0, 0], ["C", "2i", 0.0542, 0.4797, 0.7584], ["C", "2i", 0.2639, 0.3733, 0.7789], ["C", "2i", 0.3345, 0.8184, 0.1835], ["C", "2i", 0.3384, 0.319, 0.9317], ["C", "2i", 0.3928, 0.3282, 0.6444], ["C", "2i", 0.3974, 0.8285, 0.88], ["C", "2i", 0.4102, 0.7642, 0.3381], ["C", "2i", 0.4628, 0.7765, 0.0442], ["C", "2i", 0.4524, 0.2135, 0.2622], ["O", "2i", 0.1466, 0.9081, 0.1758], ["O", "2i", 0.1641, 0.9426, 0.6953]], "relaxed_in": "r²SCAN+rVV10", "starting_structure": "a measured one from the Crystallography Open Database"}, "values": {"filled_shells": {"N 2p": {"electrons_per_atom": 3.2, "centre_eV": -6.6, "lower_mark_eV": -9.9, "upper_mark_eV": -2.3}, "H 1s": {"electrons_per_atom": 0.6, "centre_eV": -6.1, "lower_mark_eV": -9.5, "upper_mark_eV": -4.0}, "Ni 3d": {"electrons_per_atom": 8.5, "centre_eV": -1.56, "lower_mark_eV": -5.0, "upper_mark_eV": -0.3}, "C 2p": {"electrons_per_atom": 2.7, "centre_eV": -5.57, "lower_mark_eV": -9.1, "upper_mark_eV": -2.0}, "O 2p": {"electrons_per_atom": 4.5, "centre_eV": -5.46, "lower_mark_eV": -9.6, "upper_mark_eV": -2.0}}, "shares_within_0.3_eV_of_the_valence_band_top_percent": {"Ni 3d": 44, "C 2p": 29, "O 2p": 20, "N 2p": 4, "H 1s": 1, "the rest": 1}, "shares_within_0.3_eV_of_the_conduction_band_bottom_percent": {"Ni 3d": 58, "O 2p": 17, "N 2p": 9, "C 2p": 4, "H 1s": 1, "the rest": 11}, "shares_of_the_highest_filled_state_percent": {"Ni 3d": 38, "C 2p": 32, "O 2p": 22, "N 2p": 6, "H 1s": 1, "the rest": 1}, "shares_of_the_lowest_empty_state_percent": {"Ni 3d": 58, "O 2p": 17, "N 2p": 8, "C 2p": 3, "H 1s": 1, "the rest": 12}}, "ground_state": {"method": "r²SCAN+rVV10", "program": "our DFT code", "energy_above_hull_meV_per_atom": 212, "magnetic_order": "none"}, "notes_on_the_results": {"notes": ["The remaining notes are on the crystal's structure and ground state.", "Its volume ends 7% smaller than in the measured structure from which it began. The calculation leaves out thermal and zero-point expansion.", "In our tests on crystals of molecules, so narrow a gap in r²SCAN+rVV10 was typically 40 to 50% narrower than HSE06's."]}, "run_times": {"this_property": ["Our DFT code, r²SCAN+rVV10 single point with density of states (45 atoms, 48 k-points, 504-point k-mesh for the density of states): 81 s on 16 vCPUs (AMD EPYC)."]}}